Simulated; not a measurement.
{"formula": "PdPtIn2", "space_group": "P4/mmm", "property": "Bader charges", "method": {"name": "r²SCAN, with Bader's analysis of the density", "program": "our DFT code", "known_error": "In our tests on over 100 crystals, our DFT code's and VASP's mean charges of an element differed by 0.01 e in the median, and by about 0.3 e at most, in perchlorates, where our DFT code's match a calculation with all the electrons."}, "notes": ["A Bader charge is not an oxidation state: in a salt it's usually smaller, and in an alloy it also counts how the atoms share the space.", "Our own script averages the atoms' charges, and gives any maximum of the density on a bond between two like atoms of a non-metal or metalloid to those atoms.", "Electrons between the atoms, as in an electride, count as an atom's unless the density has a maximum there.", "The values leave out spin–orbit coupling."], "structure": {"cell": {"a": 4.584, "c": 3.342}, "sites": [["Pd", "1a", 0, 0, 0], ["Pt", "1c", 0.5, 0.5, 0], ["In", "2e", 0, 0.5, 0.5]], "relaxed_in": "r²SCAN", "starting_structure": "a calculated one from the Alexandria database"}, "values": {"mean_charges_e": {"Pd": -0.56, "Pt": -0.99, "In": 0.78}, "mean_basin_volumes_Å3": {"Pd": 18.2, "Pt": 21.1, "In": 15.4}}, "ground_state": {"method": "r²SCAN", "program": "our DFT code", "energy_above_hull_meV_per_atom": 82, "magnetic_order": "none"}, "run_times": {"this_property": ["Our DFT code, r²SCAN single point with Bader charges (4 atoms, 3,146 k-points): 35 s on 4 vCPUs (Intel Xeon)."]}}